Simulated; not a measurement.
{"formula": "BiMnSnO6", "space_group": "Pc", "property": "magnetic moments under pressure", "method": {"name": "r²SCAN+U (U = 1.7 eV on Mn), from cells of slightly less and more volume with the shape and atoms relaxed, at 0 K", "program": "dft", "known_error": "In our tests of r²SCAN on three strongly magnetic metals, the net moment's fall with pressure was within 12% of the measured one in two of them, but three times too small in YFe₂, and in 29 crystals whose d ln m/d ln V was 1 or more, another meta-GGA found no magnetic order in half, and typically differed by a factor of two in the rest."}, "notes": ["The remaining notes are on the crystal's structure and ground state.", "The ground state's two gaps alone don't show whether spin–orbit coupling has inverted the bands.", "r²SCAN+U can choose the wrong magnetic order, or give one to a crystal that really has none.", "With a U, an order of the d orbitals can distort a crystal far more than it really does."], "caution": "Some of these results are doubtful; see the notes after them.", "structure": {"cell": {"a": 4.759, "b": 4.764, "c": 10.564, "beta": 114.62}, "sites": [["Bi", "2a", 0, 0.2383, 0], ["Mn", "2a", 0.336, 0.2501, 0.3337], ["Sn", "2a", 0.6682, 0.2619, 0.6677], ["O", "2a", 0.0339, 0.4507, 0.8321], ["O", "2a", 0.3135, 0.078, 0.4947], ["O", "2a", 0.3673, 0.429, 0.1763], ["O", "2a", 0.6312, 0.0491, 0.8299], ["O", "2a", 0.6916, 0.4539, 0.5009], ["O", "2a", 0.9758, 0.0401, 0.1694]], "relaxed_in": "r²SCAN+U (U = 1.7 eV on Mn)", "starting_structure": "a calculated one from the Alexandria database"}, "values": {"log_moment_slope_with_log_volume": 0.19, "hydrostatic_bulk_modulus_GPa": 160}, "ground_state": {"method": "r²SCAN+U", "program": "dft", "energy_above_hull_meV_per_atom": 108, "magnetic_order": "antiferromagnetic", "kind_of_order_is_decided_in_this_method": false}, "notes_on_the_results": {"notes": ["With 2% less and more volume (steps of 0.02 in ln V), and the shape and atoms relaxed, in the same magnetic order, the pressure changes by +3.41 and −2.99 GPa, which is a bulk modulus of 160 GPa. Each 1% of volume changes a by 0.49%, b by 0.50% and c by 0.11%, and the angles too.", "The integral of the spin density's size, which is 0.47 μB per atom, changes by −0.38% when squeezed and by +0.37% when stretched, so d ln m/d ln V is 0.19.", "Spin–orbit coupling may invert the bands, and these values, which leave it out, could then be far off.", "The remaining notes are on the crystal's structure and ground state.", "The crystal's relaxation began in space group P4_2nm with 18 atoms in the primitive cell, and didn't keep that symmetry.", "The crystal comes out as a metal with its U, which suits insulators: a U favours moments, and an order of charges or orbitals that would open a gap can be missed."]}, "run_times": {"this_property": ["r²SCAN+U relaxation in a fixed cell, 9 runs (36 atoms, 224 k-points, spin-polarised): from 7.8 min (4 steps) to 16 min (6 steps) on 16 vCPUs (AMD EPYC), summing to 93 min."]}}